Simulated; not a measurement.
{"formula": "Ca3Ta2O8", "space_group": "C2/c", "property": "Bader charges", "method": {"name": "r²SCAN, with Bader's analysis of the density", "program": "our DFT code", "known_error": "In our tests on over 100 crystals, our DFT code's and VASP's mean charges of an element differed by 0.01 e in the median, and by about 0.3 e at most, in perchlorates, where our DFT code's match a calculation with all the electrons."}, "notes": ["Sites are numbered by element in the order of the structure's list, and are given only where an element's atoms differ by 0.05 e or more.", "A Bader charge is not an oxidation state: in a salt it's usually smaller, and in an alloy it also counts how the atoms share the space.", "Our own script averages the atoms' charges, and gives any maximum of the density on a bond between two like atoms of a non-metal or metalloid to those atoms.", "The values leave out spin–orbit coupling.", "The remaining notes are on the crystal's structure and ground state.", "In a wide-gap oxide of Ti, V, Nb, Ta, Mo or W, the gap in r²SCAN is typically 0 to 15% below the measured edge of absorption, by our tests."], "caution": "The crystal's structure or ground state is in some doubt; see the notes after the results.", "values": {"mean_charges_e": {"Ca": 1.61, "Ta": 2.98, "O": -1.35}, "charges_of_unlike_sites_e": {"O1": -1.32, "O2": -1.35, "O3": -1.37, "O4": -1.34}, "mean_basin_volumes_Å3": {"Ca": 12.6, "Ta": 9.4, "O": 15.7}}, "structure": {"cell": {"a": 9.974, "b": 8.774, "c": 9.088, "beta": 113.41}, "sites": [["Ca", "4e", 0, 0.2223, 0.25], ["Ca", "8f", 0.1695, 0.0663, 0.0018], ["Ta", "8f", 0.0764, 0.3576, 0.6214], ["O", "8f", 0.023, 0.4199, 0.1122], ["O", "8f", 0.0602, 0.1583, 0.5293], ["O", "8f", 0.1228, 0.3117, 0.8566], ["O", "8f", 0.2227, 0.0955, 0.3169]], "relaxed_in": "r²SCAN", "starting_structure": "a calculated one from the Alexandria database"}, "ground_state": {"method": "r²SCAN", "program": "our DFT code", "energy_above_hull_meV_per_atom": 58, "magnetic_order": "none"}, "notes_on_the_results": {"notes": ["The remaining notes are on the crystal's structure and ground state.", "Another structure of this formula, one from the Materials Project in space group I4_1/a, lies 33 meV per atom below the crystal."]}, "run_times": {"this_property": ["Our DFT code, r²SCAN single point with Bader charges (26 atoms, 128 k-points): 13 s on 16 vCPUs (AMD EPYC)."]}}